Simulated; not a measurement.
{"formula": "BiScSbO6", "space_group": "P-31c", "property": "electric field gradients and quadrupole couplings", "method": {"name": "r²SCAN", "program": "dft", "known_error": "In our tests on 74 crystals, 83 quadrupole couplings of various elements lay typically 10% from the measured ones, and within 25% four times in five, though small ones can be far off."}, "notes": ["The gradients are for atoms at rest. Vzz is the tensor's principal value of largest size. A coupling is the size of eQVzz/h, for the isotope's tabulated quadrupole moment Q (Stone, IAEA, INDC(NDS)-0833, 2021, and for Bi arXiv:2503.19488). The gradients are calculated with harder PAW data than usual, which can change the gradients at elements other than Bi by about a tenth.", "Spin–orbit coupling is left out, which can move the gradients at and beside Bi and Sb. In our tests it moved some heavy elements' by next to nothing, and Bi's in Bi₂Se₃ by over half.", "The remaining notes are on the crystal's structure and ground state.", "By the formula's charges, its Bi or Sb has a partly filled s shell, so in the real crystal those ions may split into two valences and open a gap. In our tests BaBiO₃, SrBiO₃ and BiO₂ were metals with one Bi site, but had gaps in lower forms with two."], "caution": "Some of these results are doubtful; see the notes after them.", "structure": {"cell": {"a": 5.361, "c": 9.352}, "sites": [["Bi", "2b", 0, 0, 0], ["Sc", "2c", "1/3", "2/3", 0.25], ["Sb", "2d", "2/3", "1/3", 0.25], ["O", "12i", 0.0158, 0.3609, 0.6351]], "relaxed_in": "r²SCAN", "starting_structure": "a calculated one from the Alexandria database"}, "values": {"sites": {"Bi": {"Vzz_1e21_V_per_m2": -2.5, "asymmetry": 0.0, "Vzz_axis": "along c", "isotope": "209Bi", "quadrupole_coupling_size_MHz": 25.5, "highest_NQR_line_MHz": 4.25}, "Sc": {"Vzz_1e21_V_per_m2": 3.2, "asymmetry": 0.0, "isotope": "45Sc", "quadrupole_coupling_size_MHz": 17.0, "highest_NQR_line_MHz": 3.64}, "Sb": {"Vzz_1e21_V_per_m2": 4.71, "asymmetry": 0.0, "isotope": "121Sb", "quadrupole_coupling_size_MHz": 61.8, "highest_NQR_line_MHz": 18.5}, "O": {"Vzz_1e21_V_per_m2": 10.6, "asymmetry": 0.71, "isotope": "17O", "quadrupole_coupling_size_MHz": 6.55, "highest_NQR_line_MHz": 1.82}}}, "ground_state": {"method": "r²SCAN", "program": "dft", "energy_above_hull_meV_per_atom": 108, "magnetic_order": "none"}, "notes_on_the_results": {"notes": ["By Löwdin's projections, Bi's p orbital along the axis of Vzz holds 0.52 electrons, and the two across it 0.50 each on average. These counts move charge from anions to cations, so they compare only between sites with like neighbours, and to about 0.03 electron. In our tests an imbalance of under 0.2 electron followed the gradient poorly.", "At Sc, Sb and O, a coarser mesh of k-points may change the gradient by up to a quarter, or by 0.04 × 10²¹ V/m² where it is small."]}, "run_times": {"this_property": ["r²SCAN single point with electric field gradients, 2 runs (18 atoms, 800 eV cutoff): 11 s (486 k-points) and 21 s (1,008 k-points) on 16 vCPUs (AMD EPYC).", "r²SCAN single point (18 atoms, 486 k-points): 8 s on 16 vCPUs (AMD EPYC).", "Together these used 11 vCPU-minutes."]}}